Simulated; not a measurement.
{"formula": "Cu3CrS4", "space_group": "P-43m", "property": "band gap", "method": {"name": "HSE06, without phonons or spin–orbit coupling", "program": "dft", "known_error": "In our tests HSE06 and r²SCAN disagreed on which magnets are half-metals, as on Co₂MnSi and Co₂FeSi, and we have no test of one spin's gap against measurement."}, "notes": ["HSE06 exaggerates a metal's splitting of the spins, and can make a half-metal of one that really has no such gap, or no moments.", "The calculation keeps the crystal's symmetry, so it could miss a gap that needs orbitals or charges to order, or atoms to pair.", "The remaining notes are on the crystal's structure and ground state.", "Without a U, r²SCAN can turn an insulating sulfide or selenide with moments into a metal, as r²SCAN did GaV₄S₈ in our tests, though most such metals had no gap in HSE06 either.", "r²SCAN can give a metal moments that are too large, or that the real one lacks, and can choose the wrong order."], "structure": {"cell": {"a": 5.382}, "sites": [["Cu", "3c", 0, 0.5, 0.5], ["Cr", "1b", 0.5, 0.5, 0.5], ["S", "4e", 0.2655, 0.2655, 0.2655]], "relaxed_in": "r²SCAN", "starting_structure": "a calculated one, made by putting other elements into a structure from the Materials Project or the Crystallography Open Database and relaxing it with the learned potential PET-OMat"}, "values": {"band_gap_eV": 0.0, "gap_of_one_spin_eV": 2.82}, "ground_state": {"method": "r²SCAN", "program": "dft", "energy_above_hull_meV_per_atom": 46, "band_gap_eV": 0.0, "magnetic_order": "ferromagnetic"}, "notes_on_the_results": {"notes": ["It is a half-metal in HSE06: the minority spin has a gap of 2.82 eV, with the Fermi level about 0.3 eV above the gap's lower edge.", "In r²SCAN it is a half-metal too."]}, "run_times": {"this_property": ["HSE06 single point with band energies, 2 runs (8 atoms, 5×5×5 k-mesh, bands at 5 k-points, spin-polarised): 2.7 to 3.0 min each on 16 vCPUs (AMD EPYC).", "PBEsol+U single point, 4 runs (8 atoms, 3×3×3 k-mesh, spin-polarised): 4 to 8 s each on 4 vCPUs (AMD EPYC), summing to 28 s.", "PBEsol+U search for the lowest filling of the orbitals (8 atoms, 3×3×3 k-mesh, spin-polarised, light settings): 14 s on 4 vCPUs (AMD EPYC).", "Together these used 93 vCPU-minutes."]}}